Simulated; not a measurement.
{"series": "Capture at the (-1/-2) level of defects on a site of Si in SiGe, ordered as zinc blende (the real alloy is random)", "what_changes": "the atom that is put in", "about": "These values are gathered from the members' own records, and the series may have further members that aren't given here. A pair of members is compared in the methods that have both. The methods disagree on it if two put it in opposite orders, each by more than any stated margin, and it's otherwise too close to tell if one is within that margin. Signs are counted likewise. A percentage is null where the mean size is within the margin. Agreement between methods doesn't show that they're right.", "quantities": [{"quantity": "the level above the valence band, in eV", "methods_and_checks": ["DFT, in supercells of 120 to 224 sites, with the screened hybrid HSE06, r²SCAN with 1/ε∞ of exact exchange (DD-r²SCAN), the middle-range hybrid HISS and plain r²SCAN. Each has its own band edges and its own curves, along the line between the two charges' minima. A small v is a vacancy. HSE06's levels passed their lab check, missing 55 measured ones, mostly in Si, Ge and GaN, by 0.13 eV on average (10% of the gap), while HISS's and r²SCAN's failed it. HSE06's differences within a host missed by 0.14 eV, nearly their own mean size, its only three in oxides were about 0.4 eV too shallow, and no gate oxide or silicon nitride was checked."], "members": [{"member": "v_Si", "note": "Its own record has further notes.", "HSE06": 0.84, "HISS": 1.16}, {"member": "Mn_Si", "note": "Its own record has further notes.", "HSE06": 0.67, "DD-r²SCAN": 0.72, "HISS": 0.8, "r²SCAN": 0.63}, {"member": "Fe_Si", "note": "It's outside the gap in r²SCAN.", "HSE06": 0.88, "DD-r²SCAN": 1.02, "HISS": 0.87, "r²SCAN": 0.87}, {"member": "Co_Si", "note": "Its own record has further notes.", "HSE06": 0.59, "r²SCAN": 0.58}, {"member": "Ni_Si", "note": "Its own record has further notes.", "HSE06": 0.67, "DD-r²SCAN": 0.69, "HISS": 0.73, "r²SCAN": 0.63}, {"member": "Cu_Si", "note": "Its own record has further notes.", "HISS": 0.82, "r²SCAN": 0.56}, {"member": "Zn_Si", "HSE06": 0.39, "HISS": 0.52}, {"member": "Pd_Si", "note": "Its own record has further notes. It's outside the gap in r²SCAN.", "HISS": 1.25, "r²SCAN": 0.87}, {"member": "Ag_Si", "note": "Its own record has further notes.", "HSE06": 0.88, "DD-r²SCAN": 0.86, "r²SCAN": 0.72}, {"member": "Cd_Si", "HSE06": 0.55, "DD-r²SCAN": 0.55}, {"member": "Pt_Si", "note": "Its own record has further notes. It's outside the gap in r²SCAN. The search for starts, in HSE06 or r²SCAN, met a state well under its own lowest Pt_Si(-1), at this charge or another, in which the host had rearranged further or another defect had formed. That state wasn't taken as a start. The search for starts, in HSE06 or r²SCAN, met a state well under its own lowest Pt_Si(-2), at this charge or another, in which the host had rearranged further or another defect had formed. That state wasn't taken as a start.", "HSE06": 1.08, "DD-r²SCAN": 1.08, "HISS": 1.29, "r²SCAN": 0.9}, {"member": "Au_Si", "note": "Its own record has further notes. It's outside the gap in r²SCAN."}, {"member": "Hg_Si", "note": "Its own record has further notes.", "HSE06": 0.62, "DD-r²SCAN": 0.62, "HISS": 0.77, "r²SCAN": 0.49}]}, {"quantity": "the mean of the two charges' relaxation energies, in eV", "methods_and_checks": ["DFT, in supercells of 120 to 224 sites, with the screened hybrid HSE06, r²SCAN with 1/ε∞ of exact exchange (DD-r²SCAN), the middle-range hybrid HISS and plain r²SCAN. Each has its own band edges and its own curves, along the line between the two charges' minima. A small v is a vacancy. These missed their lab check: 20 in HSE06, mostly in GaN, were too large by 0.17 eV on average (53% of their mean), as an offset and not a factor, though changes within a host were good to 28%."], "members": [{"member": "v_Si", "note": "Its own record has further notes.", "HSE06": 0.17, "DD-r²SCAN": 0.17, "HISS": 0.18, "r²SCAN": 0.11}, {"member": "Mn_Si", "note": "Its own record has further notes.", "HSE06": 0.09, "HISS": 0.12, "r²SCAN": 0.07}, {"member": "Fe_Si", "HSE06": 0.04, "DD-r²SCAN": 0.04, "HISS": 0.03, "r²SCAN": 0.05}, {"member": "Co_Si", "note": "Its own record has further notes.", "HISS": 0.12, "r²SCAN": 0.07}, {"member": "Ni_Si", "note": "Its own record has further notes.", "HSE06": 0.11, "HISS": 0.12, "r²SCAN": 0.07}, {"member": "Cu_Si", "note": "Its own record has further notes.", "DD-r²SCAN": 0.07, "r²SCAN": 0.05}, {"member": "Zn_Si", "note": "HSE06's and DD-r²SCAN's rest on an extended curve.", "HISS": 0.17}, {"member": "Pd_Si", "note": "Its own record has further notes.", "HSE06": 0.14, "HISS": 0.15}, {"member": "Ag_Si", "note": "Its own record has further notes.", "HSE06": 0.11, "r²SCAN": 0.07}, {"member": "Cd_Si", "note": "r²SCAN's rests on an extended curve.", "HSE06": 0.12, "HISS": 0.17, "r²SCAN": 0.05}, {"member": "Pt_Si", "note": "Its own record has further notes.", "HSE06": 0.14, "HISS": 0.15}, {"member": "Au_Si", "note": "Its own record has further notes.", "DD-r²SCAN": 0.09, "HISS": 0.11}, {"member": "Hg_Si", "note": "Its own record has further notes.", "HSE06": 0.12, "DD-r²SCAN": 0.11, "r²SCAN": 0.05}]}, {"quantity": "the classical barrier to capturing an electron, in eV, where the level is in the gap and the curves give one under 2.5", "methods_and_checks": ["DFT, in supercells of 120 to 224 sites, with the screened hybrid HSE06, r²SCAN with 1/ε∞ of exact exchange (DD-r²SCAN), the middle-range hybrid HISS and plain r²SCAN. Each has its own band edges and its own curves, along the line between the two charges' minima. A small v is a vacancy. These missed their lab check: half of 16 in HSE06 were 0.12 to 2.3 eV where the measured activation energy is under 0.09, so a high one doesn't show that the real capture is slow."], "members": [{"member": "v_Si", "note": "Its own record has further notes. DD-r²SCAN's and HISS's rest on an extended curve.", "DD-r²SCAN": 0.02, "HISS": 0.0, "r²SCAN": 0.04}, {"member": "Mn_Si", "note": "Its own record has further notes.", "r²SCAN": 0.02}, {"member": "Fe_Si", "DD-r²SCAN": 0.01}, {"member": "Co_Si", "note": "Its own record has further notes.", "r²SCAN": 0.04}, {"member": "Ni_Si", "note": "Its own record has further notes.", "r²SCAN": 0.01}, {"member": "Cu_Si", "note": "Its own record has further notes."}, {"member": "Zn_Si"}, {"member": "Pd_Si", "note": "Its own record has further notes.", "HSE06": 0.02, "DD-r²SCAN": 0.01, "HISS": 0.0}, {"member": "Ag_Si", "note": "Its own record has further notes. HSE06's, DD-r²SCAN's and HISS's rest on an extended curve.", "HSE06": 0.03, "DD-r²SCAN": 0.09, "HISS": 0.05, "r²SCAN": 0.0}, {"member": "Cd_Si", "note": "HSE06's, DD-r²SCAN's and HISS's rest on an extended curve."}, {"member": "Pt_Si", "note": "Its own record has further notes.", "HSE06": 0.03, "DD-r²SCAN": 0.02, "HISS": 0.01}, {"member": "Au_Si", "note": "Its own record has further notes.", "HSE06": 0.0, "DD-r²SCAN": 0.01, "HISS": 0.03}, {"member": "Hg_Si", "note": "Its own record has further notes."}]}, {"quantity": "the classical barrier to capturing a hole, in eV, where the level is in the gap and the curves give one under 2.5"}]}